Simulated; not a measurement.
{"defect": "a vacancy of O", "place": "0.8 Å into the orthorhombic HfO₂ from interface 1, orthorhombic HfO₂(100) under amorphous Al₂O₃", "stack": "orthorhombic HfO₂(100) on amorphous Al₂O₃", "series": ["the vacancy at site 137 in a stack of orthorhombic Hf₀.₅Zr₀.₅O₂(100) on amorphous Al₂O₃, and in stacks of the same bonding, by the share of Zr among Hf and Zr"], "model": "The clean cell has 285 atoms and is 11.3 × 11.3 Å in the plane. It repeats 13 Å of orthorhombic HfO₂ and 11 Å of amorphous Al₂O₃, with no vacuum. The periodic stack has 13 Å of orthorhombic HfO₂(100), at its own lattice, and 11 Å of amorphous Al₂O₃, with two abrupt interfaces and no hydrogen. The crystal's longest axis is normal to the interfaces, so it is polarised along them, and not across them. The glass was melted and quenched between the crystal's faces, with springs to keep the crystal whole, on the learned potential NEP89, and then annealed on the learned potential PET-MAD, while a restraint kept the layers from polarising along the normal. This one was chosen from 8 that r²SCAN relaxed, by their energies, gaps, built-in fields and odd coordinations. r²SCAN aged it by keeping whichever of 280 local disturbances lowered it, and relaxed its atoms and its period. It is one model of many possible local structures.", "method": "Plane-wave PAW DFT in our DFT code, with waves that fade out about a cutoff of 510 eV and end at 561, the one k-point (¼, ¼, ¼) and 0.01 eV of Gaussian smearing. The meta-GGA r²SCAN and the screened hybrid HSE06 each relaxed all the atoms, at a fixed lattice. The learned potential PET-MAD, which knows no charge, relaxed 36 starts near this site and proposed 6 forms. Rough neutral single points, and then the relaxed states' orbitals, suggested which charges could be stable with the Fermi level between about 0.0 and 6.0 eV on HSE06's scale below. No charge past ±4 was tried, nor past ±2 in a cell that differs from the clean one only by an O atom or an added H. r²SCAN relaxed the likeliest forms, and some that were built by rule, with the charge +2, +1 or 0. In each charge that it held, it also relaxed any new form among the lowest two that another learned potential found from those forms and 32 or more distortions. That search had two rounds, whose starts and forms are counted together, repeats included. The second had more and other distortions, and handed up to twice as many forms to r²SCAN. HSE06 relaxed the lowest of them and further starts, with the charge +2, +1, 0, −1 or −2. Each charge's lowest state was then solved again, in every functional, with a free spin and a search for lower electronic states. A charge counts only if it stays at the defect. Its periodic images are removed by this study's own solution of Komsa and Pasquarello's model, with a Gaussian charge and a fitted dipole between layers of calculated permittivity, lined up at the far atoms. As a check, HSE06 relaxed each state again in a cell of twice the area, without that search. A layer's band edges are calculated apart, in the same functional on a k-mesh, and lined up by the potential at its inner atoms. They are the bulk material's, and lack a thin layer's confinement, though a monolayer's are those of the lone sheet. A crystal's have r²SCAN's shift from spin–orbit coupling, which nothing else has, and a glass's lie in the tails of its bands. No energy has vibrations or temperature.", "known_errors": "Against 10 measured levels of dangling bonds at Si and SiC under SiO₂, HSE06 was 0.58 eV off on average (28% of the gap). That failed our check, as it did no better between like cases than predicting no change. On Si its +1/0 levels were on average 0.31 eV too low (28%), and its 0/−1 levels 0.13 eV too high (12%). On SiC those of a C adatom over a second-layer C, which may not be the measured centre, were 2.01 eV too high (62%). Against 46 measured levels of main-group defects in bulk crystals, placed in the middle of such stacks' channels, HSE06 gave a value for 43, and was 0.13 eV off on average (7% of the gap). That missed our marks, but beat predicting no change between like cases. Against 24 measured levels of transition metals placed likewise, HSE06 was 0.18 eV off on average (13% of the gap). That passed our check. Against 9 measured levels in insulators, which are less surely assigned, HSE06 gave a value for 7, and was 0.54 eV off on average (8% of the insulator's calculated gap), mostly too low. That missed our marks, but beat predicting no change between like cases. Against 36 measured valence offsets at insulators, HSE06 was 0.73 eV off on average (36% of their size), mostly too low. That missed our marks, but beat predicting no change between like cases. HSE06's isotropic hyperfine couplings were a median of 22% from 9 measured ones. That missed our marks, but beat predicting no change between like cases. This stack's HSE06 barrier for electrons from orthorhombic HfO₂ into amorphous Al₂O₃, as a mean over its interfaces, is 0.45 eV (164%) under the difference of their measured barriers on Si, and has the opposite sign, so which side's band edge is the higher is probably wrong here. A 4×4 k-mesh moved r²SCAN's formation energies of seven defects by up to 0.03 eV (about 1%) in a stack on Si that is 12 Å wide, and a Si vacancy's by 0.18 eV (about 5%) in one of 11 Å. The search for forms had one round unless the method says two, and it can miss a lower one, above all in a glass. After one round, a harder search put some charge over 0.1 eV lower in r²SCAN in 18 of 70 random defects, by 0.55 eV on average (19% of those formation energies) and up to 1.3. After two, a third round did so in 8 of 50 others, by 0.47 eV on average (23% of those formation energies) and up to 1.0. A state with fewer than two unpaired electrons had our DFT code's light search for lower electronic states, and its standard one lowered none of 180 such states. In 139 defects, VASP's r²SCAN levels on the same structures differed by 0.02 eV on average (0.8% of the first layer's HSE06 gap).", "notes": ["In HSE06 the valence band of amorphous Al₂O₃ reaches into the gap of orthorhombic HfO₂, to 0.33 eV, so a level or a Fermi level under that lies in that band.", "In HSE06 the conduction band of amorphous Al₂O₃ reaches into the gap of orthorhombic HfO₂, to 5.77 eV, so a level or a Fermi level over that lies in that band."], "conventions": "Edges, levels and orbitals count from each functional's own valence edge of orthorhombic HfO₂, where that layer comes nearest to the defect. A formation energy has the Fermi level there, and exchanges atoms with O₂ molecules. Atoms keep their numbers in the clean stack. The near atoms' places count from the defect's centre, with z across the layers. Each is at its periodic image nearest that, so a bond may cross the cell's edge. An IAO charge is an atom's charge in our DFT code's intrinsic atomic orbitals. A distortion includes any shift of whole layers against each other, which so small a cell can exaggerate.", "the_site_in_the_clean_stack_in_HSE06": {"atoms": [{"atom": "O137", "bonds_angstrom": ["Al 1.842", "Hf 2.010", "Hf 2.085"], "bond_angles_degrees": [98.4, 107.9, 147.9], "iao_charge": -0.78}], "distances_between_its_neighbours_angstrom": [2.98, 3.12, 3.94]}, "band_edges_eV": {"HSE06": {"orthorhombic HfO₂": {"valence": 0.0, "conduction": 6.03}, "amorphous Al₂O₃": {"valence": 0.33, "conduction": 5.77}}, "HISS": {"orthorhombic HfO₂": {"valence": 0.0, "conduction": 6.91}, "amorphous Al₂O₃": {"valence": 0.33, "conduction": 6.83}}, "TASK": {"orthorhombic HfO₂": {"valence": 0.0, "conduction": 5.81}, "amorphous Al₂O₃": {"valence": 0.43, "conduction": 6.55}}, "r²SCAN": {"orthorhombic HfO₂": {"valence": 0.0, "conduction": 4.89}, "amorphous Al₂O₃": {"valence": 0.39, "conduction": 4.77}}, "G₀W₀ from HSE06, in the bulk crystal, on HSE06's scale, with no like correction to the defect's levels": {"known_error": "G₀W₀'s edges aren't shown to be better than the hybrids'. It has no vertex terms or vibrations, its gap of Si is 1.41 eV, or 26% over the 1.12 measured at room temperature, and a start from r²SCAN made seven crystals' gaps 6 to 15% narrower.", "orthorhombic HfO₂": {"valence": -0.82, "conduction": 6.08}}}, "lowest held charges as the Fermi level rises through the gap of orthorhombic HfO₂": {"HSE06": ["+2", "+1", "0", "−1", "−2"], "HISS": ["+2", "+1", "0", "−1", "−2"], "TASK": ["+2", "+1", "0", "−2"]}, "charge_transition_levels": [{"charges": "+2/+1", "eV": {"HSE06": 4.52, "HISS": 5.21, "TASK": 4.09, "r²SCAN": 3.69}, "against orthorhombic HfO₂": {"in the gap": ["HSE06", "HISS", "TASK", "r²SCAN"]}, "in_HSE06": {"both_charges_can_be_the_lowest": true, "mass_weighted_distortion_angstrom_root_u": 4.6, "note": "The two charges differ in their bonds, so the distortion and any relaxation energy include that rebonding, which may have a barrier.", "from the edges of orthorhombic HfO₂, eV": {"over_valence": 4.52, "under_conduction": 1.51}, "from the edges of amorphous Al₂O₃, eV": {"over_valence": 4.19, "under_conduction": 1.25}, "at the fixed atoms of charge +2": {"vertical_level_eV": 5.78, "relaxation_energy_eV": 1.26}, "at the fixed atoms of charge +1": {"vertical_level_eV": 2.94, "relaxation_energy_eV": 1.58}, "eV in a cell of twice the area": 4.51}}, {"charges": "+1/0", "eV": {"HSE06": 4.65, "HISS": 5.36, "TASK": 4.31, "r²SCAN": 3.91}, "against orthorhombic HfO₂": {"in the gap": ["HSE06", "HISS", "TASK", "r²SCAN"]}, "in_HSE06": {"both_charges_can_be_the_lowest": true, "mass_weighted_distortion_angstrom_root_u": 4.2, "from the edges of orthorhombic HfO₂, eV": {"over_valence": 4.65, "under_conduction": 1.38}, "from the edges of amorphous Al₂O₃, eV": {"over_valence": 4.32, "under_conduction": 1.12}, "at the fixed atoms of charge +1": {"vertical_level_eV": 5.81, "relaxation_energy_eV": 1.16}, "at the fixed atoms of charge 0": {"vertical_level_eV": 3.28, "relaxation_energy_eV": 1.37}, "eV in a cell of twice the area": 4.64}}, {"charges": "0/−1", "eV": {"HSE06": 5.5, "HISS": 6.3, "TASK": 5.22}, "against orthorhombic HfO₂": {"in the gap": ["HSE06", "HISS", "TASK"]}, "in_HSE06": {"both_charges_can_be_the_lowest": true, "mass_weighted_distortion_angstrom_root_u": 3.7, "from the edges of orthorhombic HfO₂, eV": {"over_valence": 5.5, "under_conduction": 0.53}, "from the edges of amorphous Al₂O₃, eV": {"over_valence": 5.17, "under_conduction": 0.26}, "at the fixed atoms of charge 0": {"vertical_level_eV": 6.29, "relaxation_energy_eV": 0.78}, "at the fixed atoms of charge −1": {"vertical_level_eV": 4.44, "relaxation_energy_eV": 1.06}, "eV in a cell of twice the area": 5.5}}, {"charges": "−1/−2", "eV": {"HSE06": 5.58, "HISS": 6.38, "TASK": 5.22}, "against orthorhombic HfO₂": {"in the gap": ["HSE06", "HISS", "TASK"]}, "in_HSE06": {"both_charges_can_be_the_lowest": true, "mass_weighted_distortion_angstrom_root_u": 3.2, "from the edges of orthorhombic HfO₂, eV": {"over_valence": 5.58, "under_conduction": 0.45}, "from the edges of amorphous Al₂O₃, eV": {"over_valence": 5.25, "under_conduction": 0.19}, "at the fixed atoms of charge −1": {"vertical_level_eV": 6.31, "relaxation_energy_eV": 0.73}, "at the fixed atoms of charge −2": {"vertical_level_eV": 4.76, "relaxation_energy_eV": 0.82}, "eV in a cell of twice the area": 5.57}}], "U = E(q+1) + E(q−1) − 2E(q), in eV, by q": {"+1": {"HSE06": 0.13, "HISS": 0.15, "TASK": 0.22, "r²SCAN": 0.22}, "0": {"HSE06": 0.86, "HISS": 0.94, "TASK": 0.91}, "−1": {"HSE06": 0.07, "HISS": 0.07, "TASK": 0.0}}, "charge_states": [{"charge": "+2", "formation_energy_eV": {"HSE06": -2.73, "HISS": -3.69, "r²SCAN": -0.87}, "in_HSE06": {"net_spin_moment_mu_B": 0, "atoms": [{"atom": "Al180", "bonds_angstrom": {"O211": 1.737, "O253": 1.756, "O265": 1.778, "O237": 1.945, "O149": 1.987}, "iao_charge": 1.24, "iao_charge_in_the_clean_stack": 1.21}, {"atom": "Hf43", "bonds_angstrom": {"O104": 2.034, "O128": 2.045, "O265": 2.055, "O143": 2.063, "O99": 2.117, "O115": 2.118}, "iao_charge": 1.55, "iao_charge_in_the_clean_stack": 1.55}, {"atom": "Hf47", "bonds_angstrom": {"O130": 2.017, "O274": 2.045, "O110": 2.07, "O120": 2.081, "O253": 2.115, "O261": 2.13}, "iao_charge": 1.57, "iao_charge_in_the_clean_stack": 1.59}, {"atom": "Al188", "bonds_angstrom": {"O143": 1.807, "O146": 1.826, "O223": 1.869, "O219": 1.885, "O139": 1.91}, "iao_charge": 1.25, "iao_charge_in_the_clean_stack": 1.21}, {"atom": "O265", "bonds_angstrom": {"Al180": 1.778, "Hf43": 2.055, "Hf49": 2.268}, "bond_angles_degrees": [102.2, 107.0, 132.8], "iao_charge": -0.83, "iao_charge_in_the_clean_stack": -0.84}], "distances_across_the_defect_angstrom": {"Al180–Hf47": 3.23, "Al180–Hf43": 3.51, "Hf43–Hf47": 4.36}, "broken_bonds_angstrom": {"Al188–O265": 2.58}, "largest_move_of_a_host_atom_angstrom": {"within 5 Å": 0.6, "beyond": 0.14}, "localised_orbitals": [{"eV": 5.5, "spin": "both", "filling": 0.0, "share_on_the_near_atoms": 0.69, "largest_shares": {"Hf47": 0.15, "Hf43": 0.11, "Hf49": 0.08, "Hf38": 0.06}}], "included_correction_for_periodic_images_eV": 0.22, "near_atoms_angstrom": {"O265": [-1.67, 0.76, 0.66], "Al180": [-0.24, 1.19, 1.63], "Hf43": [-1.97, -0.6, -0.85], "O130": [0.74, 1.88, -1.12], "Hf47": [2.18, 0.65, -0.44], "O237": [-0.01, -0.65, 2.23], "O99": [-0.43, -0.3, -2.27], "O253": [1.49, 1.4, 1.41], "O274": [2.25, -1.07, 0.66], "O120": [2.19, -0.9, -1.82], "Al192": [1.74, -1.04, 2.36], "O128": [-1.55, -2.58, -1.1], "O149": [-0.66, 3.02, 0.98], "O115": [-2.44, 1.24, -1.8], "Hf38": [-0.5, 1.72, -2.93], "Al155": [-1.45, -1.56, 2.78], "Hf49": [-2.45, 2.68, -0.26], "O211": [-0.75, 1.72, 3.2], "O143": [-3.64, -0.82, 0.34], "O261": [3.81, 1.28, 0.78], "O110": [3.44, 1.34, -1.94], "O104": [-3.45, -1.1, -2.15], "Al188": [-3.97, 0.3, 1.72], "O219": [-3.16, -0.92, 2.91], "O139": [-4.29, 1.68, 0.45], "O146": [-4.3, 1.63, 2.93], "O223": [-5.63, -0.45, 2.17]}}, "change of HSE06's formation energy in a cell of twice the area, eV": 0.01}, {"charge": "+1", "formation_energy_eV": {"HSE06": 1.79, "HISS": 1.52, "r²SCAN": 2.82}, "in_HSE06": {"net_spin_moment_mu_B": 1, "atoms": [{"atom": "Al180", "bonds_angstrom": {"O211": 1.766, "O253": 1.781, "O265": 1.828, "O237": 1.942, "O149": 2.037}, "iao_charge": 1.06, "iao_charge_in_the_clean_stack": 1.21}, {"atom": "Hf43", "bonds_angstrom": {"O128": 2.066, "O143": 2.071, "O115": 2.101, "O104": 2.112, "O99": 2.159, "O265": 2.171}, "iao_charge": 1.47, "iao_charge_in_the_clean_stack": 1.55}, {"atom": "Hf47", "bonds_angstrom": {"O130": 2.038, "O274": 2.065, "O120": 2.082, "O253": 2.105, "O110": 2.15, "O261": 2.188}, "iao_charge": 1.46, "iao_charge_in_the_clean_stack": 1.59}], "distances_across_the_defect_angstrom": {"Al180–Hf47": 3.09, "Al180–Hf43": 3.25, "Hf43–Hf47": 4.08}, "largest_move_of_a_host_atom_angstrom": {"within 5 Å": 0.19, "beyond": 0.11}, "hirshfeld_spins": {"Hf43": 0.25, "Hf47": 0.24, "Al180": 0.15, "O265": 0.04}, "hyperfine_couplings_MHz": [{"atom": "Hf43", "isotope": "Hf-177", "isotropic": 141.3, "principal_values": [127.3, 132.5, 164.2]}, {"atom": "Hf47", "isotope": "Hf-177", "isotropic": 123.7, "principal_values": [115.0, 117.7, 138.4]}, {"atom": "Al180", "isotope": "Al-27", "isotropic": 72.9, "principal_values": [63.1, 63.3, 92.2]}, {"atom": "O237", "isotope": "O-17", "isotropic": -37.0, "principal_values": [-46.7, -32.2, -32.1]}], "localised_orbitals": [{"eV": 3.46, "spin": "up", "filling": 1.0, "share_on_the_near_atoms": 0.9, "largest_shares": {"Hf43": 0.2, "Hf47": 0.18, "Al180": 0.15, "O99": 0.07}}, {"eV": 5.54, "spin": "down", "filling": 0.0, "share_on_the_near_atoms": 0.79, "largest_shares": {"Hf43": 0.19, "Hf47": 0.17, "Al180": 0.11, "O237": 0.05}}], "included_correction_for_periodic_images_eV": 0.06, "near_atoms_angstrom": {"Al180": [-0.29, 1.09, 1.57], "Hf43": [-1.86, -0.55, -0.76], "Hf47": [2.04, 0.62, -0.42], "O265": [-1.98, 0.8, 0.94], "O237": [-0.01, -0.69, 2.29], "O99": [-0.46, -0.27, -2.37], "O130": [0.76, 1.98, -1.22], "O253": [1.46, 1.4, 1.45], "O274": [2.33, -1.09, 0.7], "O120": [2.17, -0.92, -1.82], "Al192": [1.75, -1.04, 2.37], "O149": [-0.69, 2.97, 0.88], "O128": [-1.53, -2.56, -1.1], "O115": [-2.38, 1.25, -1.72], "Hf38": [-0.5, 1.75, -2.94], "Al155": [-1.44, -1.61, 2.81], "O211": [-0.7, 1.72, 3.16], "O143": [-3.58, -0.88, 0.34], "O261": [3.76, 1.27, 0.77], "O110": [3.39, 1.33, -1.93], "O104": [-3.38, -1.06, -2.13]}}, "change of HSE06's formation energy in a cell of twice the area, eV": 0.0}, {"charge": "0", "formation_energy_eV": {"HSE06": 6.44, "HISS": 6.88, "r²SCAN": 6.73}, "in_HSE06": {"net_spin_moment_mu_B": 0, "atoms": [{"atom": "Al180", "bonds_angstrom": {"O253": 1.808, "O211": 1.813, "O265": 1.855, "O237": 1.954, "O149": 2.218}, "iao_charge": 0.82, "iao_charge_in_the_clean_stack": 1.21}, {"atom": "Hf43", "bonds_angstrom": {"O128": 2.085, "O115": 2.092, "O143": 2.093, "O99": 2.161, "O265": 2.23, "O104": 2.264}, "iao_charge": 1.41, "iao_charge_in_the_clean_stack": 1.55}, {"atom": "Hf47", "bonds_angstrom": {"O130": 2.049, "O274": 2.081, "O253": 2.094, "O120": 2.097, "O110": 2.265, "O261": 2.278}, "iao_charge": 1.39, "iao_charge_in_the_clean_stack": 1.59}], "distances_across_the_defect_angstrom": {"Al180–Hf47": 2.89, "Al180–Hf43": 3.0, "Hf43–Hf47": 3.82}, "largest_move_of_a_host_atom_angstrom": {"within 5 Å": 0.13, "beyond": 0.04}, "localised_orbitals": [{"eV": 3.72, "spin": "both", "filling": 1.0, "share_on_the_near_atoms": 0.9, "largest_shares": {"Al180": 0.22, "Hf43": 0.21, "Hf47": 0.19, "O237": 0.05}}], "included_correction_for_periodic_images_eV": 0.0, "near_atoms_angstrom": {"Al180": [-0.27, 0.97, 1.48], "Hf43": [-1.75, -0.48, -0.69], "Hf47": [1.9, 0.6, -0.39], "O99": [-0.46, -0.25, -2.41], "O265": [-2.07, 0.9, 1.03], "O237": [0.01, -0.74, 2.39], "O253": [1.48, 1.43, 1.49], "O130": [0.82, 2.08, -1.3], "O274": [2.37, -1.09, 0.73], "O120": [2.15, -0.92, -1.81], "O128": [-1.52, -2.51, -1.1], "Al192": [1.76, -1.06, 2.38], "O115": [-2.36, 1.26, -1.69], "O149": [-0.71, 3.04, 0.83], "Hf38": [-0.51, 1.78, -2.93], "Al155": [-1.43, -1.64, 2.84], "O211": [-0.65, 1.7, 3.1], "O143": [-3.51, -0.88, 0.38], "O261": [3.75, 1.28, 0.77], "O110": [3.37, 1.33, -1.95], "O104": [-3.43, -1.04, -2.1]}}, "change of HSE06's formation energy in a cell of twice the area, eV": 0.0}, {"charge": "−1", "formation_energy_eV": {"HSE06": 11.95, "HISS": 13.19}, "in_HSE06": {"net_spin_moment_mu_B": 1, "atoms": [{"atom": "Al180", "bonds_angstrom": {"O253": 1.812, "O211": 1.824, "O265": 1.869, "O237": 1.987, "O149": 2.16}, "iao_charge": 0.81, "iao_charge_in_the_clean_stack": 1.21}, {"atom": "Hf43", "bonds_angstrom": {"O143": 2.11, "O99": 2.127, "O115": 2.134, "O128": 2.148, "O265": 2.247, "O104": 2.337}, "iao_charge": 1.26, "iao_charge_in_the_clean_stack": 1.55}, {"atom": "Hf47", "bonds_angstrom": {"O130": 2.047, "O274": 2.085, "O120": 2.096, "O253": 2.097, "O110": 2.249, "O261": 2.262}, "iao_charge": 1.39, "iao_charge_in_the_clean_stack": 1.59}], "distances_across_the_defect_angstrom": {"Al180–Hf47": 2.89, "Al180–Hf43": 2.98, "Hf43–Hf47": 3.84}, "largest_move_of_a_host_atom_angstrom": {"within 5 Å": 0.2, "beyond": 0.1}, "hirshfeld_spins": {"Hf43": 0.29, "Hf49": 0.2, "Hf38": 0.19, "O115": 0.05}, "hyperfine_couplings_MHz": [{"atom": "Hf43", "isotope": "Hf-177", "isotropic": 46.1, "principal_values": [32.1, 48.2, 57.9]}, {"atom": "Al180", "isotope": "Al-27", "isotropic": -33.5, "principal_values": [-37.3, -32.1, -31.1]}, {"atom": "Hf49", "isotope": "Hf-177", "isotropic": -16.9, "principal_values": [-23.7, -20.8, -6.1]}, {"atom": "Hf47", "isotope": "Hf-177", "isotropic": -21.2, "principal_values": [-22.8, -20.4, -20.3]}], "localised_orbitals": [{"eV": 3.7, "spin": "up", "filling": 1.0, "share_on_the_near_atoms": 0.88, "largest_shares": {"Al180": 0.2, "Hf43": 0.2, "Hf47": 0.15, "O130": 0.06}}, {"eV": 3.87, "spin": "down", "filling": 1.0, "share_on_the_near_atoms": 0.9, "largest_shares": {"Al180": 0.23, "Hf47": 0.2, "Hf43": 0.19, "O130": 0.05}}, {"eV": 4.79, "spin": "up", "filling": 1.0, "share_on_the_near_atoms": 0.68, "largest_shares": {"Hf43": 0.23, "Hf49": 0.14, "Hf38": 0.13, "O115": 0.09}}, {"eV": 6.1, "spin": "down", "filling": 0.0, "share_on_the_near_atoms": 0.54, "largest_shares": {"Hf43": 0.16, "Hf38": 0.13, "Hf49": 0.13, "O115": 0.06}}], "included_correction_for_periodic_images_eV": 0.05, "near_atoms_angstrom": {"Al180": [-0.26, 1.01, 1.45], "Hf43": [-1.75, -0.41, -0.71], "Hf47": [1.94, 0.62, -0.39], "O99": [-0.5, -0.27, -2.42], "O237": [0.03, -0.71, 2.39], "O265": [-2.08, 0.94, 1.06], "O253": [1.5, 1.43, 1.5], "O130": [1.0, 2.17, -1.34], "O274": [2.41, -1.07, 0.73], "O120": [2.14, -0.91, -1.81], "Al192": [1.77, -1.04, 2.37], "O128": [-1.55, -2.51, -1.12], "O149": [-0.63, 3.07, 0.89], "O115": [-2.55, 1.25, -1.78], "Hf38": [-0.54, 1.75, -2.82], "Al155": [-1.42, -1.62, 2.82], "O211": [-0.63, 1.7, 3.1], "O143": [-3.49, -0.86, 0.39], "O261": [3.76, 1.3, 0.77], "O110": [3.41, 1.3, -1.95], "O104": [-3.5, -1.08, -2.1]}}, "change of HSE06's formation energy in a cell of twice the area, eV": 0.0}, {"charge": "−2", "formation_energy_eV": {"HSE06": 17.52, "HISS": 19.56}, "in_HSE06": {"net_spin_moment_mu_B": 0, "atoms": [{"atom": "Al180", "bonds_angstrom": {"O253": 1.81, "O211": 1.831, "O265": 1.87, "O237": 1.99, "O149": 2.251}, "iao_charge": 0.8, "iao_charge_in_the_clean_stack": 1.21}, {"atom": "Hf43", "bonds_angstrom": {"O99": 2.098, "O143": 2.129, "O115": 2.154, "O128": 2.212, "O265": 2.26, "O104": 2.406}, "iao_charge": 1.14, "iao_charge_in_the_clean_stack": 1.55}, {"atom": "Hf47", "bonds_angstrom": {"O130": 2.065, "O274": 2.09, "O253": 2.091, "O120": 2.093, "O110": 2.251, "O261": 2.263}, "iao_charge": 1.39, "iao_charge_in_the_clean_stack": 1.59}], "distances_across_the_defect_angstrom": {"Al180–Hf47": 2.88, "Al180–Hf43": 2.94, "Hf43–Hf47": 3.81}, "new_bonds_angstrom": {"Hf31–O130": 2.55}, "largest_move_of_a_host_atom_angstrom": {"within 5 Å": 0.32, "beyond": 0.16}, "localised_orbitals": [{"eV": 3.79, "spin": "both", "filling": 1.0, "share_on_the_near_atoms": 0.89, "largest_shares": {"Al180": 0.22, "Hf43": 0.18, "Hf47": 0.16, "O130": 0.05}}, {"eV": 5.07, "spin": "both", "filling": 1.0, "share_on_the_near_atoms": 0.69, "largest_shares": {"Hf43": 0.22, "Hf38": 0.16, "Hf49": 0.14, "O115": 0.07}}], "included_correction_for_periodic_images_eV": 0.2, "near_atoms_angstrom": {"Al180": [-0.24, 0.99, 1.45], "Hf43": [-1.72, -0.34, -0.71], "Hf47": [1.95, 0.63, -0.39], "O99": [-0.52, -0.29, -2.43], "O237": [0.05, -0.72, 2.43], "O265": [-2.07, 0.98, 1.09], "O253": [1.51, 1.44, 1.49], "O274": [2.46, -1.05, 0.74], "O130": [1.12, 2.23, -1.4], "O120": [2.14, -0.9, -1.8], "Al192": [1.78, -1.07, 2.36], "O128": [-1.58, -2.5, -1.14], "Hf38": [-0.58, 1.73, -2.72], "O149": [-0.57, 3.15, 0.94], "O115": [-2.64, 1.27, -1.81], "Al155": [-1.41, -1.62, 2.81], "O211": [-0.61, 1.69, 3.1], "O143": [-3.47, -0.84, 0.4], "O261": [3.77, 1.31, 0.77], "O110": [3.43, 1.29, -1.95], "O104": [-3.54, -1.08, -2.1]}}, "change of HSE06's formation energy in a cell of twice the area, eV": -0.02}], "to_add_to_HSE06's_formation_energies_eV": {"with O from orthorhombic HfO₂ that is in equilibrium with the element Hf": -5.42}, "agreement_of_the_functionals": {"formation_energies_of_one_sign": "5 of 5"}, "run_times": ["r²SCAN relaxation in our DFT code, 11 runs (284 to 285 atoms): 126 to 1,055 s each on 16 vCPUs (AMD EPYC, AMD EPYC 9755, Intel Xeon).", "search of the defect's forms with the learned potential PET-MAD, 2 runs (284 atoms): 256 to 297 s each on 16 vCPUs (AMD EPYC, Intel Xeon).", "r²SCAN single point with a search for lower states in our DFT code, 4 runs (284 to 285 atoms): 285 to 1,279 s each on 16 vCPUs (AMD EPYC, AMD EPYC 9755, Intel Xeon, Intel Xeon Platinum 8488C).", "r²SCAN rough single points on the proposed forms in our DFT code, 2 runs (284 atoms): 180 to 500 s each on 16 vCPUs (Intel Xeon).", "relaxations with a learned potential, and not DFT, 6 runs (284 atoms): 8 to 16 s each on one shared H100.", "HSE06 relaxation in our DFT code, 6 runs (284 to 285 atoms): 413 to 1,839 s each on 32 vCPUs (AMD EPYC, Intel Xeon).", "HSE06 single point with a search for lower states in our DFT code (285 atoms): 61 s on one H200.", "HSE06 single point with a search for lower states in our DFT code, 5 runs (284 atoms): 1,271 to 4,555 s each on 32 vCPUs (AMD EPYC, Intel Xeon).", "HISS single point with a search for lower states in our DFT code, 5 runs (284 atoms): 70 to 105 s each on one H100.", "HISS single point with a search for lower states in our DFT code (285 atoms): 80 s on one H200.", "TASK single point with a search for lower states in our DFT code, 5 runs (284 atoms): 19 to 32 s each on one H100.", "TASK single point with a search for lower states in our DFT code (285 atoms): 379 s on 16 vCPUs (AMD EPYC).", "HSE06 single point with a search for lower states in our DFT code, 8 runs (284 atoms): 53 to 166 s each on one H100.", "HSE06 relaxation in our DFT code, 6 runs (569 to 570 atoms): 36 to 143 s each on one H100."]}